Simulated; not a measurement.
{"property": "capture of carriers at a defect's level", "host": "wurtzite GaN", "formula": "GaN", "space_group": "P6_3mc", "defect": "Mn on a site of Ga next to an interstitial H", "symbol": "Mn_Ga–H_i", "level": "(+1/0)", "series": ["Capture at the levels of Mn_Ga–H_i in wurtzite GaN", "Capture at the (+1/0) level of Mn_Ga in wurtzite GaN, alone and with a neighbouring defect", "Capture at the (+1/0) level of H_i in wurtzite GaN, alone and with a neighbouring defect"], "method": "Every value is calculated by DFT, and not measured, in our plane-wave PAW DFT code. Each is under its method's name: the screened hybrid HSE06; DD-r²SCAN, which is r²SCAN with a share of 1/ε∞ = 0.184 of unscreened exact exchange; the middle-range hybrid HISS; or plain r²SCAN, whose gap is too narrow. The cell has 156 sites, on r²SCAN's lattice, with one mean-value k-point and smooth cutoffs centred on 480 eV (HSE06 and HISS) and 510 eV (DD-r²SCAN and r²SCAN). Each charge's start came from a search of many sites, shapes and spins in r²SCAN and HSE06, on an earlier build. HSE06 relaxed those starts. To find two states that a downhill path joins, one charge's structure is then given the other charge and relaxed. Each method relaxed both states at those spins, and followed each along the line through the minima, with closed shells kept unpolarised. Lower electronic states were searched for at both minima's structures, and not at the other points. The points take a looser SCF tolerance than the default, which moved a test's energy by under 0.2 meV. Where the carrier leaves its orbital on the defect, the difference of the two curves is extended as a straight line. Levels have Kumagai and Oba's correction (Phys. Rev. B 89, 195205), and count from that method's own band edges. The ions beyond the cell are added, as a second vibration that a point charge displaces, to the relaxation energies, Huang–Rhys factors, light, barriers and cross-sections. Cross-sections follow Alkauskas, Yan and Van de Walle (Phys. Rev. B 90, 075202), on each method's anharmonic curves. All take HSE06's electron–phonon coupling with the bands within 26 meV of the edge, uncorrected for the cell's charge, and a point charge's Sommerfeld factor at HSE06's harmonic mean mass. That analysis is by our own code. There is no spin–orbit coupling, dispersion term, vibrational entropy or narrowing of the gap by vibrations.", "lab_check": {"result": "This kind missed most of the marks that were set before it was compared with measurements. Only its levels passed. The figures are HSE06's, mostly for Si, Ge and GaN, and no gate oxide or silicon nitride was checked.", "levels": "Passed in HSE06 and DD-r²SCAN, and missed in the other two. 55 of 57 were found, and missed by 0.13 eV on average (10% of the gap), and by up to 0.67. DD-r²SCAN's missed by 0.13, HISS's by 0.18 and r²SCAN's by 0.28. Differences within a host missed by 0.14 eV, which is 90% of their mean size, though those over 0.2 eV had the right sign in 93% of pairs. The only three in oxides (Ga₂O₃ and ZnO) were all about 0.4 eV too shallow (34 to 71% of their depth). HSE06's gaps of GaN and AlN are 8% too narrow, and the other hybrids' 5 to 16% too wide. Oxides' gaps may be further off.", "relaxation_energies": "Missed. 20 were too large by 0.17 eV on average (53% of the measured mean), as an offset and not a factor, and the other hybrids' were larger still. In GaN about 0.07 eV of that comes from how the measured ones are defined. Changes within a host were good to 28%, and those over 0.1 eV had the right sign in 96% of pairs. Ten phonon energies were 37% too low, largely as they leave out the ions beyond the cell.", "light": "Missed. All 16 energies were too low, by 0.45 eV on average (17%; DD-r²SCAN's missed by 12% and HISS's by 11%) and by up to 1.3 in ZnO, though changes over 0.2 eV within a host all had the right sign. Ten widths in GaN were within 11% on average, but their order was unreliable.", "cross_sections": "Missed badly. 30 of 44 got a value. The 16 that release under three times their relaxation energy were off by a median factor of 10, and by up to 10⁵. The other 14 were off by a median factor of about 6,000, and by up to 10¹⁰ or more, nearly all too low, as were all 7 at attractive centres.", "barriers": "Missed. The cross-sections' own had a value for only 11, which missed by 0.02 eV on average, or as much as their size. Of the 16 classical barriers on the curves, 8 were under 0.1 eV, and the rest were 0.12 to 2.3 eV. So a high barrier or a small cross-section here doesn't show that the real capture is slow."}, "known_error": "A random sample, of 69 levels of 25 defects, was repeated in HSE06 in a cell about twice as large, at one k-point. In gaps over 2 eV the levels moved by 0.3% of the gap on average, the relaxation energies by 1.5% of their mean and the barriers by 5% of theirs. In narrower gaps those were 1.3%, 7% and 27%, the last mostly in a few cases. Cross-sections typically moved under twofold, but at worst by over 10⁵ (in Ge). By the later, fuller set of those repeats, about one in nine distances between the minima, and one in seven Huang–Rhys factors, moved by 10% or more. Searching 26 crossings in all coordinates changed their barriers by about 20% of their mean, and lowered 5 by over 0.1 eV. In a small cell, VASP's HSE06 repeated 172 sums of the two relaxation energies to 0.3% of their mean in the wider gaps, and to 0.5% in the narrower. In one more it ended in another electronic state, and was 55% higher. A barrier that rests on an extended curve is rough. Searching 61 defects again, with three times the random moves, found a lower state at 7 of their 183 stable charges (4%).", "definitions": "Q is the mass-weighted distance along the straight line from the higher charge's minimum (x = 0) to the lower's (x = 1). A charge's relaxation energy is its energy at the other's structure above its own minimum. Its phonon energy is from the cell's curvature along Q about that minimum, and its Huang–Rhys factor counts the phonons in its relaxation. A barrier on the curves is the least classical energy at which the two states meet, with the carrier at its band's edge. Tunnelling or a crossing off the line can make a real activation energy far lower, and a repulsive centre's field adds to it. Marcus's is (released − λ)²/4λ, for the mean relaxation energy λ, where the two are within twofold. A capture is inverted if it releases more than the final charge's relaxation energy. Light's energies are vertical ones, between the level and that band's edge. They're given where they lie in the gap and both charges keep the carrier on the defect, and don't show that it glows. A width is at half height, for a Gaussian. It takes one vibration along the line for all those in the cell, and so is narrower than they would give wherever soft and stiff ones both take part. A cross-section is for direct capture by many phonons alone, into one final structure, and is the coefficient over √(3kT/m), with the density-of-states mass. It leaves out capture through excited or hydrogen-like states, other vibrations, Auger capture and light, so a real one can be far larger. The carrier is taken to be in its band, though many oxides trap holes by themselves. A host's atom between the sites, with an empty site beside it, has sometimes just swung aside by about 1 Å, with its bonds whole. A small v is a vacancy.", "band_gap_eV": {"HSE06": 3.21, "DD-r²SCAN": 3.69, "HISS": 4.06, "r²SCAN": 2.36}, "level_above_valence_band_eV": {"HSE06": 1.1, "DD-r²SCAN": 1.24, "HISS": 1.15, "r²SCAN": 0.93}, "distance_between_the_minima_u½Å": {"HSE06": 1.74, "DD-r²SCAN": 1.69, "HISS": 1.72, "r²SCAN": 1.61}, "longest_move_of_an_atom_Å": {"HSE06": 0.19, "DD-r²SCAN": 0.18, "HISS": 0.19, "r²SCAN": 0.17}, "part_of_each_relaxation_energy_from_ions_beyond_the_cell_eV": 0.14, "states": [{"charge": 1, "net_spin_μB": 4, "structure_in_HSE06": "One Mn lies 0.74 Å from a 4-fold site of Ga, with 4 N at 1.88 to 2.43 Å, 1 H at 1.94 Å and 2 Ga at 2.72 Å. One H lies between the sites, with 1 N at 1.01 Å. Those two atoms are 1.94 Å apart.", "relaxation_energy_eV": {"HSE06": 0.69, "DD-r²SCAN": 0.67, "HISS": 0.74, "r²SCAN": 0.59}, "phonon_energy_meV": {"HSE06": 41, "DD-r²SCAN": 41, "HISS": 44, "r²SCAN": 40}, "Huang_Rhys_factor": {"HSE06": 15.0, "DD-r²SCAN": 14.0, "HISS": 15.0, "r²SCAN": 13.0}}, {"charge": 0, "net_spin_μB": 5, "structure_in_HSE06": "One Mn lies 0.70 Å from a 4-fold site of Ga, with 1 H at 1.91 Å and 4 N at 2.00 to 2.46 Å. One H lies between the sites, with 1 N at 1.01 Å. Those two atoms are 1.91 Å apart.", "relaxation_energy_eV": {"HSE06": 0.76, "DD-r²SCAN": 0.76, "HISS": 0.85, "r²SCAN": 0.66}, "phonon_energy_meV": {"HSE06": 41, "DD-r²SCAN": 42, "HISS": 44, "r²SCAN": 41}, "Huang_Rhys_factor": {"HSE06": 17.0, "DD-r²SCAN": 16.0, "HISS": 18.0, "r²SCAN": 14.0}}], "electron_capture": {"reaction": "Mn_Ga–H_i(+1) + e⁻ → Mn_Ga–H_i(0)", "centre": "attractive", "energy_released_eV": {"HSE06": 2.12, "DD-r²SCAN": 2.45, "HISS": 2.91, "r²SCAN": 1.44}, "Marcus's_barrier_eV": {"HSE06": 0.67, "DD-r²SCAN": 1.05, "HISS": 1.39, "r²SCAN": 0.26}, "emitted_light_eV": {"HSE06": 1.35, "DD-r²SCAN": 1.69, "HISS": 2.05, "r²SCAN": 0.78}, "its_width_at_0_K_eV": {"HSE06": 0.47, "DD-r²SCAN": 0.47, "HISS": 0.51, "r²SCAN": 0.44}, "absorbed_light_that_frees_the_carrier_eV": {"HSE06": 2.8, "DD-r²SCAN": 3.12, "HISS": 3.65, "r²SCAN": 2.03}, "doubts_on_the_cross_section": "An attractive centre often captures much faster through its hydrogen-like states.", "direct_multiphonon_cross_section_at_300_K_cm²": {"HSE06": 9.6e-20, "DD-r²SCAN": 3.7e-22, "HISS": 2.3e-24, "r²SCAN": 1.4e-16}, "its_range_among_the_hybrids_in_decades": 4.6, "in_HSE06": {"coupling_eV_per_u½Å": 0.028, "coupling_taken_at": "Mn_Ga–H_i(0)", "Sommerfeld_factor_at_300_K": 7.4, "coefficient_at_300_K_cm³_per_s": 2.5e-12, "cross_section_cm²": {"150 K": 3.1e-20, "450 K": 4.4e-19}, "its_activation_energy_near_300_K_eV": 0.08}}, "hole_capture": {"reaction": "Mn_Ga–H_i(0) + h⁺ → Mn_Ga–H_i(+1)", "centre": "neutral", "energy_released_eV": {"HSE06": 1.1, "DD-r²SCAN": 1.24, "HISS": 1.15, "r²SCAN": 0.93}, "barrier_rests_on_an_extended_curve_in": "HSE06, DD-r²SCAN, HISS and r²SCAN", "barrier_on_the_curves_eV": {"HSE06": 0.07, "HISS": 0.07, "r²SCAN": 0.06}, "Marcus's_barrier_eV": {"HSE06": 0.05, "DD-r²SCAN": 0.1, "HISS": 0.04, "r²SCAN": 0.04}, "emitted_light_eV": {"HSE06": 0.41, "DD-r²SCAN": 0.57, "HISS": 0.41, "r²SCAN": 0.33}, "its_width_at_0_K_eV": {"DD-r²SCAN": 0.4}, "absorbed_light_that_frees_the_carrier_eV": {"HSE06": 1.86, "DD-r²SCAN": 2.0, "HISS": 2.01, "r²SCAN": 1.58}, "direct_multiphonon_cross_section_at_300_K_cm²": {"HSE06": 5.8e-15, "DD-r²SCAN": 1.2e-15, "HISS": 6e-15, "r²SCAN": 7.9e-15}, "its_range_among_the_hybrids_in_decades": 0.7, "in_HSE06": {"coupling_eV_per_u½Å": 0.052, "coupling_taken_at": "Mn_Ga–H_i(+1)", "Sommerfeld_factor_at_300_K": 1.0, "coefficient_at_300_K_cm³_per_s": 5.8e-08, "cross_section_cm²": {"150 K": 5.9e-15, "450 K": 6.4e-15}, "its_activation_energy_near_300_K_eV": 0.0}}, "agreement_between_methods": {"the_level_lies": {"in the gap's lower half": "HSE06, DD-r²SCAN, HISS and r²SCAN"}, "the_lower_barrier_on_the_curves_is": {"the hole's": "HSE06, DD-r²SCAN, HISS and r²SCAN"}, "the_electron's_capture_is": {"inverted": "HSE06, DD-r²SCAN, HISS and r²SCAN"}, "the_hole's_capture_is": {"inverted": "HSE06, DD-r²SCAN, HISS and r²SCAN"}, "range_of_λ_among_the_hybrids_as_percent_of_its_mean": 11}, "atoms_in_HSE06": {"orbital_that_takes_the_carrier": "By Löwdin's projections at x = 0.5 and one k-point, which can make like atoms differ, it has 41% on Mn1 (mostly d), 21% on N4 (mostly p), 10% on N2 (mostly p) and 10% on N3 (mostly p), and 2% on the half of the atoms that is furthest from the defect.", "bonds_and_near_distances_that_change_most_Å_from_+1_to_0": ["N3–Mn1 1.884 → 1.999", "N2–Mn1 1.883 → 1.998", "N4–Mn1 1.912 → 1.998", "Ga5–N2 1.979 → 1.904", "N3–Ga4 1.978 → 1.904", "N4–Ga6 1.970 → 1.903"], "columns": "atom | place at x = 0, in Å from the defect's middle | move to x = 1, in Å | moments at x = 0 and 1, in μB | Bader charges likewise", "nearest_atoms": ["Mn1 | 0.09 0.06 -0.96 | -0.09 -0.05 0.03 | 3.61 4.32 | 1.49 1.28", "H1 | -0.09 -0.06 0.96 | 0.10 0.06 0.01 | 0.03 0.04 | 0.27 0.26", "N1 | -0.01 0.00 1.97 | 0.01 0.01 0.01 | 0.04 0.05 | -1.46 -1.46", "N2 | 1.65 -1.01 -0.94 | 0.09 0.01 0.01 | 0.04 0.08 | -1.66 -1.72", "N3 | -0.05 1.93 -0.94 | 0.06 0.07 0.01 | 0.04 0.08 | -1.66 -1.72", "N4 | -1.56 -0.90 -0.91 | -0.16 -0.09 -0.03 | -0.01 0.08 | -1.59 -1.72", "Ga1 | -1.65 -0.95 2.44 | 0.01 0.00 -0.03 | 0.00 0.00 | 1.70 1.70", "Ga2 | 1.64 -0.95 2.41 | 0.01 0.00 0.00 | 0.00 0.00 | 1.70 1.70", "N5 | 0.02 0.01 -3.40 | -0.02 -0.01 -0.01 | 0.07 0.06 | -1.70 -1.71", "Ga3 | 0.00 1.90 2.41 | 0.01 0.01 0.00 | 0.00 0.00 | 1.70 1.70", "Ga4 | 1.59 2.77 -0.23 | 0.01 0.01 -0.01 | 0.01 0.02 | 1.69 1.70", "Ga5 | 3.19 -0.01 -0.23 | 0.01 0.00 -0.01 | 0.01 0.02 | 1.69 1.69", "Ga6 | -3.16 0.02 -0.23 | -0.03 -0.03 -0.01 | 0.01 0.02 | 1.69 1.70"]}, "curves_in_HSE06": {"columns": "x | Q in u½Å | the cell's energy in eV above its own minimum, of Mn_Ga–H_i(+1) | of Mn_Ga–H_i(0). Brackets mark a point that the curve leaves out, as one charge's electrons are changing their state there or before it, and a dash one that wasn't obtained.", "points": ["-1.96 | -3.41 | 2.602 | (5.127)", "-1.45 | -2.53 | 1.406 | 3.685", "-0.97 | -1.69 | 0.611 | 2.404", "-0.49 | -0.85 | 0.151 | 1.378", "0.00 | 0.00 | 0.000 | 0.621", "0.25 | 0.44 | 0.037 | 0.348", "0.50 | 0.87 | 0.145 | 0.154", "1.00 | 1.74 | 0.544 | 0.000", "1.48 | 2.57 | (1.047) | 0.137", "2.00 | 3.49 | – | 0.594", "2.55 | 4.44 | – | 1.392", "3.13 | 5.45 | – | 2.591"]}, "host_crystal": {"primitive_cell_Å": ["3.1839 0.0000 0.0000", "-1.5920 2.7574 0.0000", "0.0000 0.0000 5.1846"], "supercell_matrix": [[3, -1, 1], [-2, -3, 2], [1, -2, -2]], "nearest_image_Å": 12.6, "means_over_directions_in_r²SCAN": {"optical_permittivity": 5.43, "static_permittivity": 9.95, "mean_longitudinal_optical_phonon_meV": 91}, "masses_of_one_band_and_valley_in_HSE06": {"electron": {"density_of_states": 0.2, "harmonic_mean": 0.2}, "hole": {"density_of_states": 1.4, "harmonic_mean": 0.51}}}, "run_times": ["HSE06 relaxation and search for lower electronic states in our DFT code, 3 runs (157 atoms): 36 to 43 s each on one H100.", "HSE06 in our DFT code: both charges' relaxations, the points of both curves, and the searches for lower electronic states (157 atoms): 234 s on one H100.", "HSE06 relaxation of the perfect supercell, and band edges in the primitive cell, in our DFT code (156 atoms): 19 s on one H200.", "HSE06 electron–phonon couplings with the band edges in our DFT code (157 atoms): 168 s on one H100.", "DD-r²SCAN in our DFT code: both charges' relaxations, the points of both curves, and the searches for lower electronic states (157 atoms): 304 s on one H100.", "DD-r²SCAN relaxation of the perfect supercell, and band edges in the primitive cell, in our DFT code (156 atoms): 17 s on one H200.", "HISS in our DFT code: both charges' relaxations, the points of both curves, and the searches for lower electronic states (157 atoms): 422 s on one H100.", "HISS relaxation of the perfect supercell, and band edges in the primitive cell, in our DFT code (156 atoms): 28 s on one H200.", "r²SCAN in our DFT code: both charges' relaxations, the points of both curves, and the searches for lower electronic states (157 atoms): 1,177 s on 32 vCPUs (AMD EPYC 9755).", "r²SCAN relaxation of the perfect supercell, and band edges in the primitive cell, in our DFT code (156 atoms): 12 s on one H200."]}